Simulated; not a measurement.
{"formula": "Cr2O3", "space_group": "R-3c", "property": "the gap in a hybrid made for molecules, with unscreened exchange at long range", "method": {"name": "a long-range corrected hybrid, starting from the crystal as relaxed in r²SCAN+U (U = 1 eV on Cr)", "program": "dft", "settings": {"hybrid": "CAM-B3LYP"}, "run_in": "CAM-B3LYP", "as_run": ["The DFT code calculated the crystal as relaxed in r²SCAN+U, with no atom moved and in its magnetic order, in CAM-B3LYP, which has 19% exact exchange at short range and 65% at long range, with parameters fitted to molecules."], "in_general": "CAM-B3LYP (Yanai et al., 2004) and LC-ωPBE (Vydrov and Scuseria, 2006) lack a crystal's screening. Spin–orbit coupling and zero-point motion are left out. Allowing for those, in our tests CAM-B3LYP's gaps were 1 to 3 eV too wide in semiconductors and main-group oxides, and LC-ωPBE's 4 to 5, reaching 5 and 7 with partly filled d shells. CAM-B3LYP was within about 1 eV in alkali halides and alkaline-earth fluorides. The DFT code gives the levels and the moments. Our own scripts find the band edges, taking levels between the k-mesh's points from a like hybrid of shorter range."}, "notes": ["The DFT code calculated the crystal as relaxed in r²SCAN+U, with no atom moved and in its magnetic order, in CAM-B3LYP, which has 19% exact exchange at short range and 65% at long range, with parameters fitted to molecules."], "structure": {"cell": {"a": 4.966, "c": 13.635}, "sites": [["Cr", "12c", 0, 0, 0.1525], ["O", "18e", 0.3057, 0, 0.25]], "relaxed_in": "r²SCAN+U (U = 1 eV on Cr)", "starting_structure": "a measured one from the Crystallography Open Database"}, "values": {"band_gap_by_CAM-B3LYP_in_eV": 7.97}, "notes_on_the_results": {"notes": ["Band gap (CAM-B3LYP): 7.97 eV, indirect, from a point near k = (0.17, 0.17, 0) to a point near k = (0, 0.37, 0.67). The least direct gap is 8.00 eV, at the zone-boundary point k = (0, 0.5, 1). r²SCAN+U's own gap is 3.03 eV, and its least direct gap is 3.10 eV. Here k is in the reciprocal axes of the conventional cell.", "Moments in CAM-B3LYP: Cr 2.43 (2.40 before) μB, with a net moment of 0.00 μB per formula unit."]}, "run_times": {"this_calculation": ["CAM-B3LYP single point (10 atoms, 4×4×4 k-mesh, spin-polarised): 27 s on 16 vCPUs (Intel Xeon).", "The DFT code, double-range-separated hybrid single point with band energies (10 atoms, 4×4×4 k-mesh, bands at 3 k-points, spin-polarised): 2.1 min on 16 vCPUs (Intel Xeon).", "Together these used 41 vCPU-minutes."]}}